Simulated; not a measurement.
{"material": "YIn on GaAs(001)", "family": "metallic compounds on III–V and II–VI semiconductors", "design": {"semiconductor": "GaAs", "face": "(001)", "contact": "YIn"}, "name": "YIn on GaAs(001)", "semiconductor": "GaAs", "semiconductor_face": "(001)", "contact": "YIn", "contact_structure": "relaxed from COD 1539397", "contact_space_group": "Pm-3m", "spin": "none, so any magnetic order is left out", "terminating_element": null, "segregated_element": null, "method": "Periodic cells of alternating semiconductor and contact, each with two interfaces and its own orientation of the contact, which takes the strain. The learned potential PET-MAD chose each cell's endings and arrangement. Our DFT code then relaxed all but the semiconductor's middle in r²SCAN (PAW, 480 eV). A barrier joins r²SCAN's Fermi level to the bulk's HSE06 band edges through the electrostatic potential in that middle, with spin–orbit coupling in the valence edge. It and the interface energy are means of the cell's two interfaces. The interface energy is against the bulk semiconductor and the strained contact, whose strain energy is the learned potential's, at the chemical potentials given, which are in the middle of any range that is left free, and against the pure element for any added atoms. That with no reservoir has each cell at the potentials that favour it least, of those that the two crystals allow. A relaxation has settled once its forces are under 0.12 eV/Å and the next step promises under 0.03 eV, or once they are under 0.35 eV/Å and two steps have gained under 0.03 eV.", "check_against_measurements": {"summary": "This method failed its comparison with measurements on such contacts. Against 47 published barriers of cleanly laid contacts on III–V crystals, nearly all pure metals and two on an antimony-covered face, it was 0.30 eV off (root mean square), and 0.19 eV too low on average. The difference between two contacts on one crystal was 0.22 eV off, which is worse than the 0.17 eV of predicting none, though the difference between two semiconductors under one metal did beat that. These compounds, the ordered alloys and interface energies are unchecked. So these values are this method's, and aren't known to be a real contact's.", "properties": {}}, "notes": ["arsenic's chemical potential is against its layers as r²SCAN relaxed them, which lie much further apart than in grey arsenic", "every interface is clean and at 0 K; the search lets the outer 3 to 4 Å of each crystal mix, which for a reactive metal can take up most or all of the contact, as that may be only 11 Å thick", "the search is short and can miss the lowest arrangement, and the barriers have no image lowering or band bending", "the k-mesh is shifted to leave out the zone's centre, so states at a band's very edge aren't sampled; a negative barrier means that the Fermi level lies in the band, and its size is rough", "VASP supplied the band edges' small steps from the k-mesh to the true extrema, and the spin–orbit shift"], "caution": "Some of these results are doubtful; see the notes after them.", "electron_barrier_eV": 0.49, "hole_barrier_eV": 0.74, "hse06_band_gap_eV": 1.23, "interface_energy_J_per_m2": -1.22, "interface_energy_with_no_reservoir_J_per_m2": -0.46, "values_are": "means over the cells", "cells_without_a_result": 0, "barrier_standard_error_eV": 0.12, "barrier_standard_error_is": "from these cells' scatter", "chemical_potentials_against_the_elements_eV": {"Ga": -0.45, "As": -0.45, "Y": -0.62, "In": -0.62}, "cells": [{"contact_face": "(100)", "contact_strains_percent": [6.8, 6.8], "area_angstrom2": 64.3, "formula": "As36Ga32In16Y24", "electron_barrier_eV": 0.61, "hole_barrier_eV": 0.61, "interface_energy_J_per_m2": -1.44, "k_mesh": [4, 4, 1], "largest_force_eV_per_angstrom": 0.08, "relaxation_settled": true, "thickest_mixed_layer_angstrom": 2.4, "contact_atoms": 40, "contact_atoms_over_3.6_angstrom_from_the_semiconductors": 20, "structure_from_the_learned_potential": {"lattice_angstrom": [[8.019, 0.0, 0.0], [0.0, 8.019, 0.0], [1.998, -2.036, 40.447]], "species": ["In", "In", "In", "In", "Y", "Y", "Y", "Y", "As", "As", "As", "As", "Ga", "Ga", "Ga", "Ga", "Y", "Y", "As", "As", "As", "As", "Ga", "Ga", "Ga", "Ga", "As", "As", "As", "As", "Ga", "Ga", "Ga", "Ga", "As", "As", "As", "As", "Ga", "Ga", "Ga", "Ga", "As", "As", "As", "As", "Ga", "Ga", "Ga", "Ga", "As", "As", "As", "As", "Ga", "Ga", "Ga", "Ga", "As", "As", "As", "As", "Ga", "Ga", "Ga", "Ga", "As", "As", "As", "As", "Y", "Y", "Ga", "Ga", "Ga", "Ga", "As", "As", "As", "As", "Y", "Y", "Y", "Y", "In", "In", "In", "In", "Y", "Y", "Y", "Y", "In", "In", "In", "In", "Y", "Y", "Y", "Y", "In", "In", "In", "In", "Y", "Y", "Y", "Y"], "cartesian_positions_angstrom": [[4.013, 0.061, -15.079], [0.005, 4.07, -15.08], [4.026, 3.952, -15.077], [0.018, 7.961, -15.077], [5.993, 6.023, -13.031], [6.056, 2.008, -13.02], [2.047, 6.018, -13.016], [1.982, 2.014, -13.027], [4.017, 0.048, -12.27], [8.025, 4.057, -12.27], [8.029, 7.986, -12.263], [4.02, 3.976, -12.263], [6.81, 1.996, -10.103], [5.207, 6.008, -10.129], [2.795, 6.005, -10.097], [1.203, 1.996, -10.122], [8.011, 6.012, -9.916], [4.007, 2.002, -9.916], [6.016, 4.008, -8.593], [2.005, 8.016, -8.59], [2.005, 4.003, -8.587], [6.014, 8.014, -8.589], [4.01, 4.051, -7.098], [-0.001, 0.041, -7.097], [4.008, 7.972, -7.095], [-0.004, 3.962, -7.095], [4.01, 6.011, -5.66], [4.01, 2.003, -5.693], [8.02, 6.012, -5.693], [8.02, 2.001, -5.66], [6.015, 2.005, -4.253], [6.015, 6.015, -4.253], [2.005, 2.005, -4.253], [2.005, 6.015, -4.253], [6.015, 4.01, -2.835], [6.015, 0.0, -2.835], [2.005, 4.01, -2.835], [2.005, 0.0, -2.835], [0.0, 0.0, -1.418], [0.0, 4.01, -1.418], [4.01, 0.0, -1.418], [4.01, 4.01, -1.418], [0.0, 2.005, 0.0], [0.0, 6.015, 0.0], [4.01, 2.005, 0.0], [4.01, 6.015, 0.0], [2.005, 6.015, 1.418], [2.005, 2.005, 1.418], [6.015, 6.015, 1.418], [6.015, 2.005, 1.418], [2.005, 0.0, 2.835], [2.005, 4.01, 2.835], [6.015, 0.0, 2.835], [6.015, 4.01, 2.835], [4.01, 4.01, 4.253], [4.01, 0.0, 4.253], [8.019, 4.01, 4.253], [8.019, 0.0, 4.253], [4.008, 6.015, 5.692], [4.01, 2.004, 5.659], [8.019, 6.014, 5.659], [8.017, 2.004, 5.691], [6.058, 6.022, 7.095], [2.047, 2.009, 7.094], [1.959, 6.021, 7.099], [5.969, 2.007, 7.099], [1.998, 4.014, 8.591], [6.019, 4.017, 8.589], [2.009, 0.008, 8.594], [6.008, 0.004, 8.597], [4.001, 6.043, 9.905], [8.01, 2.019, 9.905], [4.012, 3.234, 10.062], [0.002, 7.231, 10.075], [0.002, 4.823, 10.155], [4.011, 0.827, 10.169], [2.037, 5.987, 12.25], [6.047, 1.974, 12.251], [5.971, 5.991, 12.253], [1.961, 1.978, 12.253], [4.005, 3.952, 12.994], [-0.004, 7.962, 13.002], [-0.007, 4.013, 13.033], [4.002, 8.022, 13.04], [5.946, 5.983, 15.064], [2.062, 5.972, 15.064], [1.936, 1.975, 15.064], [6.071, 1.965, 15.065], [3.995, 8.034, 16.762], [4.011, 3.932, 16.759], [0.001, 7.941, 16.76], [-0.015, 4.024, 16.762], [6.04, 1.961, 18.55], [5.981, 5.999, 18.55], [1.971, 1.99, 18.55], [2.03, 5.97, 18.55], [3.983, 8.015, 20.22], [4.026, 3.958, 20.22], [0.016, 7.968, 20.219], [-0.027, 4.005, 20.22], [6.029, 1.949, 21.888], [5.997, 6.014, 21.888], [1.988, 2.004, 21.888], [2.02, 5.959, 21.888], [3.963, 8.003, 23.678], [4.053, 3.973, 23.677], [0.043, 7.983, 23.677], [-0.046, 3.993, 23.678]]}, "structure_relaxed_in_r2scan": {"lattice_angstrom": [[8.019, 0.0, 0.0], [0.0, 8.019, 0.0], [2.0, -2.032, 40.469]], "species": ["In", "In", "In", "In", "Y", "Y", "Y", "Y", "As", "As", "As", "As", "Ga", "Ga", "Ga", "Ga", "Y", "Y", "As", "As", "As", "As", "Ga", "Ga", "Ga", "Ga", "As", "As", "As", "As", "Ga", "Ga", "Ga", "Ga", "As", "As", "As", "As", "Ga", "Ga", "Ga", "Ga", "As", "As", "As", "As", "Ga", "Ga", "Ga", "Ga", "As", "As", "As", "As", "Ga", "Ga", "Ga", "Ga", "As", "As", "As", "As", "Ga", "Ga", "Ga", "Ga", "As", "As", "As", "As", "Y", "Y", "Ga", "Ga", "Ga", "Ga", "As", "As", "As", "As", "Y", "Y", "Y", "Y", "In", "In", "In", "In", "Y", "Y", "Y", "Y", "In", "In", "In", "In", "Y", "Y", "Y", "Y", "In", "In", "In", "In", "Y", "Y", "Y", "Y"], "cartesian_positions_angstrom": [[4.0, 0.078, -15.098], [-0.01, 4.088, -15.098], [4.024, 3.937, -15.099], [0.014, 7.947, -15.099], [5.979, 6.021, -13.028], [6.052, 2.004, -13.032], [2.042, 6.014, -13.032], [1.97, 2.011, -13.028], [4.008, 0.047, -12.327], [8.018, 4.057, -12.327], [8.022, 7.977, -12.328], [4.012, 3.967, -12.328], [6.821, 2.006, -10.103], [5.208, 6.015, -10.096], [2.81, 6.016, -10.103], [1.2, 2.005, -10.096], [8.02, 6.017, -9.974], [4.011, 2.007, -9.974], [6.016, 4.011, -8.582], [2.006, 8.02, -8.582], [2.006, 4.011, -8.582], [6.015, 8.021, -8.582], [4.01, 4.038, -7.094], [0.0, 0.029, -7.094], [4.01, 7.992, -7.095], [0.0, 3.982, -7.095], [4.01, 6.015, -5.661], [4.01, 2.005, -5.679], [8.02, 6.015, -5.679], [8.02, 2.005, -5.661], [6.015, 2.005, -4.253], [6.015, 6.015, -4.253], [2.005, 2.005, -4.253], [2.005, 6.015, -4.253], [6.015, 4.01, -2.835], [6.015, 0.0, -2.835], [2.005, 4.01, -2.835], [2.005, 0.0, -2.835], [0.0, 0.0, -1.418], [0.0, 4.01, -1.418], [4.01, 0.0, -1.418], [4.01, 4.01, -1.418], [0.0, 2.005, 0.0], [0.0, 6.015, 0.0], [4.01, 2.005, 0.0], [4.01, 6.015, 0.0], [2.005, 6.015, 1.418], [2.005, 2.005, 1.418], [6.015, 6.015, 1.418], [6.015, 2.005, 1.418], [2.005, 0.0, 2.835], [2.005, 4.01, 2.835], [6.015, 0.0, 2.835], [6.015, 4.01, 2.835], [4.01, 4.01, 4.253], [4.01, 0.0, 4.253], [8.019, 4.01, 4.253], [8.019, 0.0, 4.253], [4.008, 6.013, 5.678], [4.008, 2.003, 5.659], [8.018, 6.013, 5.659], [8.018, 2.003, 5.678], [6.041, 6.01, 7.091], [2.032, 2.0, 7.091], [1.975, 6.01, 7.091], [5.985, 2.0, 7.091], [2.004, 4.002, 8.577], [6.01, 4.002, 8.576], [2.001, -0.008, 8.577], [6.014, -0.008, 8.578], [4.005, 6.009, 9.966], [8.015, 1.997, 9.966], [4.008, 3.2, 10.108], [-0.002, 7.207, 10.107], [-0.003, 4.81, 10.078], [4.006, 0.803, 10.078], [2.046, 6.008, 12.316], [6.056, 1.999, 12.316], [5.967, 6.013, 12.316], [1.957, 2.003, 12.316], [4.009, 3.967, 13.027], [-0.001, 7.976, 13.028], [-0.007, 4.04, 13.016], [4.003, 8.05, 13.016], [5.933, 6.008, 15.086], [2.078, 5.988, 15.086], [1.923, 1.998, 15.086], [6.087, 1.978, 15.086], [3.987, 8.07, 16.773], [4.022, 3.92, 16.77], [0.012, 7.93, 16.771], [-0.022, 4.06, 16.772], [6.057, 1.956, 18.58], [5.963, 6.018, 18.581], [1.953, 2.009, 18.581], [2.047, 5.965, 18.58], [3.967, 8.035, 20.227], [4.042, 3.947, 20.225], [0.033, 7.956, 20.225], [-0.042, 4.026, 20.227], [6.039, 1.935, 21.871], [5.982, 6.035, 21.871], [1.972, 2.025, 21.871], [2.029, 5.945, 21.871], [3.938, 8.014, 23.682], [4.074, 3.967, 23.681], [0.064, 7.976, 23.68], [-0.071, 4.004, 23.682]]}}, {"contact_face": "(110)", "contact_strains_percent": [1.3, -4.5], "area_angstrom2": 96.5, "formula": "As55Ga48In23Y31", "electron_barrier_eV": 0.36, "hole_barrier_eV": 0.86, "interface_energy_J_per_m2": -1.0, "rough_electron_barriers_at_the_semiconductors_upper_and_lower_faces_from_the_field_in_its_middle_eV": [0.23, 0.5], "k_mesh": [4, 4, 1], "largest_force_eV_per_angstrom": 0.062, "relaxation_settled": true, "thickest_mixed_layer_angstrom": 5.7, "contact_atoms": 54, "contact_atoms_over_3.6_angstrom_from_the_semiconductors": 22, "structure_from_the_learned_potential": {"lattice_angstrom": [[4.01, 8.019, 0.0], [-8.019, 8.019, 0.0], [-0.496, 4.579, 39.402]], "species": ["In", "In", "In", "In", "In", "Y", "In", "Y", "Y", "Y", "As", "Y", "As", "As", "As", "Y", "Y", "As", "Y", "As", "Y", "Y", "Ga", "In", "Ga", "Ga", "Ga", "Ga", "Y", "Ga", "As", "As", "As", "As", "As", "As", "Ga", "Ga", "Ga", "Ga", "Ga", "Ga", "As", "As", "As", "As", "As", "As", "Ga", "Ga", "Ga", "Ga", "Ga", "Ga", "As", "As", "As", "As", "As", "As", "Ga", "Ga", "Ga", "Ga", "Ga", "Ga", "As", "As", "As", "As", "As", "As", "Ga", "Ga", "Ga", "Ga", "Ga", "Ga", "As", "As", "As", "As", "As", "As", "Ga", "Ga", "Ga", "Ga", "Ga", "Ga", "As", "As", "As", "As", "As", "As", "Ga", "Ga", "Ga", "Ga", "Ga", "Ga", "As", "As", "As", "As", "As", "As", "Y", "Ga", "Ga", "Ga", "Ga", "Ga", "Ga", "As", "Y", "As", "As", "Y", "As", "As", "Y", "Y", "Y", "Y", "As", "Y", "Y", "Y", "In", "As", "In", "In", "In", "In", "In", "In", "In", "In", "In", "In", "Y", "Y", "Y", "Y", "Y", "In", "In", "In", "In", "In", "Y", "Y", "Y", "Y", "Y"], "cartesian_positions_angstrom": [[4.023, 7.929, -16.426], [0.48, 4.115, -16.039], [0.259, 10.517, -15.89], [-2.258, 8.63, -15.846], [-5.597, 6.306, -16.044], [-5.417, 9.728, -16.157], [-4.272, 12.784, -16.074], [-2.752, 5.51, -15.233], [0.731, 7.356, -15.331], [-0.906, 1.969, -14.34], [3.214, 6.757, -13.868], [-1.799, 11.792, -13.642], [-0.427, 5.246, -13.66], [-3.936, 9.638, -13.701], [0.385, 9.624, -13.192], [-5.907, 12.004, -13.149], [-6.116, 7.723, -13.008], [-4.025, 5.776, -12.439], [-1.958, 7.934, -12.417], [0.357, 1.964, -11.772], [-1.992, 3.852, -11.679], [2.217, 8.033, -11.53], [-3.84, 13.72, -11.441], [-3.614, 10.803, -11.172], [-0.852, 6.157, -10.194], [-5.886, 10.038, -9.974], [-1.337, 10.096, -9.857], [1.705, 5.731, -9.92], [-4.123, 6.026, -9.574], [1.166, 9.99, -9.623], [-1.979, 7.985, -8.656], [-6.004, 7.958, -8.693], [-2.024, 4.117, -8.61], [-2.023, 12.134, -8.585], [2.022, 7.917, -8.51], [-6.065, 11.921, -8.408], [-7.952, 8.022, -7.147], [-4.074, 8.1, -7.118], [-0.023, 7.954, -7.116], [-3.978, 12.06, -7.098], [-0.094, 12.005, -7.051], [-0.057, 3.986, -7.048], [-0.013, 1.974, -5.679], [-0.016, 5.993, -5.66], [0.001, 9.984, -5.691], [-4.006, 6.048, -5.692], [-3.99, 10.055, -5.679], [-4.001, 14.056, -5.686], [-6.015, 6.015, -4.253], [-6.015, 10.024, -4.253], [2.005, 6.015, -4.253], [-2.005, 2.005, -4.253], [-2.005, 6.015, -4.253], [-2.005, 10.024, -4.253], [-6.015, 8.019, -2.835], [2.005, 4.01, -2.835], [2.005, 8.019, -2.835], [-2.005, 4.01, -2.835], [-2.005, 8.019, -2.835], [-2.005, 12.029, -2.835], [-4.01, 4.01, -1.418], [-4.01, 8.019, -1.418], [-4.01, 12.029, -1.418], [0.0, 0.0, -1.418], [0.0, 4.01, -1.418], [0.0, 8.019, -1.418], [-4.01, 6.015, 0.0], [-4.01, 10.024, 0.0], [-4.01, 14.034, 0.0], [0.0, 2.005, 0.0], [0.0, 6.015, 0.0], [0.0, 10.024, 0.0], [-2.005, 2.005, 1.418], [-2.005, 6.015, 1.418], [-2.005, 10.024, 1.418], [-6.015, 6.015, 1.418], [-6.015, 10.024, 1.418], [2.005, 6.015, 1.418], [-2.005, 4.01, 2.835], [-2.005, 8.019, 2.835], [-2.005, 12.029, 2.835], [-6.015, 8.019, 2.835], [2.005, 4.01, 2.835], [2.005, 8.019, 2.835], [0.0, 0.0, 4.253], [0.0, 4.01, 4.253], [0.0, 8.019, 4.253], [-4.01, 4.01, 4.253], [-4.01, 8.019, 4.253], [-4.01, 12.029, 4.253], [-0.003, 1.986, 5.692], [0.128, 6.018, 5.685], [-0.055, 10.015, 5.656], [-4.018, 6.036, 5.726], [-4.047, 10.014, 5.682], [-4.019, 14.052, 5.716], [-1.888, 6.142, 6.974], [1.948, 9.955, 7.017], [-2.052, 9.994, 7.076], [-6.085, 6.094, 7.143], [-6.022, 10.016, 7.125], [2.074, 6.087, 7.239], [-2.093, 4.041, 8.338], [1.984, 3.994, 8.566], [-2.105, 11.996, 8.611], [-2.04, 8.023, 8.57], [2.026, 8.121, 8.678], [-6.016, 8.124, 8.84], [-4.04, 6.066, 9.426], [-0.011, 11.105, 9.696], [-0.171, 3.634, 9.734], [-0.048, 8.618, 9.925], [-4.13, 11.36, 9.986], [-0.072, 1.031, 9.963], [-3.956, 8.729, 10.617], [-0.492, 4.915, 11.874], [-6.57, 10.883, 12.097], [-4.403, 4.843, 12.17], [-4.356, 12.725, 12.157], [-2.304, 10.681, 12.288], [-0.308, 8.641, 12.403], [-0.485, 0.664, 12.418], [-2.504, 6.914, 12.669], [-2.4, 2.791, 12.52], [-6.45, 6.76, 12.501], [1.613, 6.588, 13.054], [-4.722, 9.034, 13.351], [-4.249, 11.539, 14.959], [-4.47, 5.064, 15.269], [-7.502, 9.062, 15.12], [0.856, 4.172, 15.172], [-3.136, 14.257, 15.47], [-1.566, 10.154, 15.68], [-1.117, 6.406, 15.534], [-1.918, 3.31, 15.547], [-3.762, 8.179, 15.788], [1.065, 8.648, 15.481], [-3.33, 6.229, 18.288], [-5.839, 10.921, 17.728], [-0.398, 7.664, 18.222], [-2.656, 12.492, 17.955], [3.003, 9.283, 17.916], [-3.063, 9.424, 18.638], [-5.579, 14.252, 17.115], [0.168, 10.945, 18.196], [-6.217, 7.687, 18.106], [-0.712, 4.475, 18.099], [-4.864, 8.868, 21.206], [1.037, 5.718, 20.303], [-1.432, 10.464, 21.278], [-3.949, 15.247, 20.765], [-2.488, 3.929, 20.897], [-4.31, 12.067, 20.707], [1.346, 8.806, 20.603], [-1.168, 13.646, 20.799], [-7.544, 10.485, 20.552], [-1.852, 7.032, 21.359]]}, "structure_relaxed_in_r2scan": {"lattice_angstrom": [[4.01, 8.019, 0.0], [-8.019, 8.019, 0.0], [-0.564, 4.568, 39.451]], "species": ["In", "In", "In", "In", "In", "Y", "In", "Y", "Y", "Y", "As", "Y", "As", "As", "As", "Y", "Y", "As", "Y", "As", "Y", "Y", "Ga", "In", "Ga", "Ga", "Ga", "Ga", "Y", "Ga", "As", "As", "As", "As", "As", "As", "Ga", "Ga", "Ga", "Ga", "Ga", "Ga", "As", "As", "As", "As", "As", "As", "Ga", "Ga", "Ga", "Ga", "Ga", "Ga", "As", "As", "As", "As", "As", "As", "Ga", "Ga", "Ga", "Ga", "Ga", "Ga", "As", "As", "As", "As", "As", "As", "Ga", "Ga", "Ga", "Ga", "Ga", "Ga", "As", "As", "As", "As", "As", "As", "Ga", "Ga", "Ga", "Ga", "Ga", "Ga", "As", "As", "As", "As", "As", "As", "Ga", "Ga", "Ga", "Ga", "Ga", "Ga", "As", "As", "As", "As", "As", "As", "Y", "Ga", "Ga", "Ga", "Ga", "Ga", "Ga", "As", "Y", "As", "As", "Y", "As", "As", "Y", "Y", "Y", "Y", "As", "Y", "Y", "Y", "In", "As", "In", "In", "In", "In", "In", "In", "In", "In", "In", "In", "Y", "Y", "Y", "Y", "Y", "In", "In", "In", "In", "In", "Y", "Y", "Y", "Y", "Y"], "cartesian_positions_angstrom": [[4.101, 7.93, -16.433], [0.506, 4.082, -16.074], [0.29, 10.484, -15.933], [-2.21, 8.494, -15.913], [-5.526, 6.284, -16.143], [-5.286, 9.761, -16.185], [-4.226, 12.795, -16.084], [-2.709, 5.419, -15.296], [0.764, 7.352, -15.332], [-0.865, 1.948, -14.358], [3.234, 6.798, -13.899], [-1.742, 11.625, -13.765], [-0.413, 5.198, -13.679], [-3.91, 9.612, -13.662], [0.421, 9.547, -13.15], [-5.854, 12.032, -13.122], [-6.094, 7.703, -13.081], [-4.103, 5.691, -12.494], [-1.919, 7.783, -12.602], [0.433, 1.991, -11.787], [-1.964, 3.849, -11.682], [2.321, 8.09, -11.51], [-3.839, 13.743, -11.347], [-3.545, 10.826, -11.172], [-0.989, 6.202, -10.098], [-5.81, 10.071, -9.965], [-1.376, 10.052, -9.804], [1.612, 5.77, -9.941], [-4.153, 6.039, -9.612], [1.14, 10.005, -9.699], [-2.008, 7.984, -8.519], [-5.991, 7.987, -8.652], [-2.06, 4.105, -8.577], [-2.01, 12.142, -8.554], [1.966, 7.941, -8.503], [-6.071, 11.961, -8.414], [-7.978, 8.029, -7.17], [-4.084, 8.11, -7.071], [-0.027, 7.951, -7.061], [-3.987, 12.087, -7.102], [-0.088, 12.031, -7.029], [-0.059, 3.978, -7.062], [-0.015, 1.971, -5.674], [-0.015, 5.975, -5.639], [0.006, 10.0, -5.669], [-4.013, 6.06, -5.658], [-3.997, 10.084, -5.662], [-4.006, 14.074, -5.68], [-6.015, 6.015, -4.253], [-6.015, 10.024, -4.253], [2.005, 6.015, -4.253], [-2.005, 2.005, -4.253], [-2.005, 6.015, -4.253], [-2.005, 10.024, -4.253], [-6.015, 8.019, -2.835], [2.005, 4.01, -2.835], [2.005, 8.019, -2.835], [-2.005, 4.01, -2.835], [-2.005, 8.019, -2.835], [-2.005, 12.029, -2.835], [-4.01, 4.01, -1.418], [-4.01, 8.019, -1.418], [-4.01, 12.029, -1.418], [0.0, 0.0, -1.418], [0.0, 4.01, -1.418], [0.0, 8.019, -1.418], [-4.01, 6.015, 0.0], [-4.01, 10.024, 0.0], [-4.01, 14.034, 0.0], [0.0, 2.005, 0.0], [0.0, 6.015, 0.0], [0.0, 10.024, 0.0], [-2.005, 2.005, 1.418], [-2.005, 6.015, 1.418], [-2.005, 10.024, 1.418], [-6.015, 6.015, 1.418], [-6.015, 10.024, 1.418], [2.005, 6.015, 1.418], [-2.005, 4.01, 2.835], [-2.005, 8.019, 2.835], [-2.005, 12.029, 2.835], [-6.015, 8.019, 2.835], [2.005, 4.01, 2.835], [2.005, 8.019, 2.835], [0.0, 0.0, 4.253], [0.0, 4.01, 4.253], [0.0, 8.019, 4.253], [-4.01, 4.01, 4.253], [-4.01, 8.019, 4.253], [-4.01, 12.029, 4.253], [0.01, 1.971, 5.675], [0.12, 6.017, 5.66], [-0.073, 10.006, 5.655], [-4.039, 6.018, 5.682], [-4.037, 10.008, 5.686], [-3.976, 14.04, 5.704], [-1.93, 6.096, 6.929], [1.952, 9.901, 6.985], [-2.054, 9.945, 7.125], [-6.045, 6.069, 7.202], [-6.016, 9.936, 7.141], [2.095, 6.061, 7.181], [-2.12, 3.99, 8.23], [1.933, 3.978, 8.484], [-2.083, 11.955, 8.643], [-2.083, 7.924, 8.528], [2.051, 8.064, 8.631], [-6.002, 8.038, 8.884], [-3.948, 5.95, 9.698], [0.088, 11.062, 9.722], [-0.222, 3.643, 9.656], [-0.072, 8.623, 9.763], [-4.211, 11.402, 9.911], [-0.078, 1.044, 9.948], [-4.018, 8.828, 10.613], [-0.502, 5.06, 11.715], [-6.592, 10.98, 12.049], [-4.372, 5.163, 12.499], [-4.346, 12.811, 12.075], [-2.049, 10.996, 11.934], [-0.248, 8.81, 12.294], [-0.55, 0.814, 12.406], [-2.505, 7.227, 12.815], [-2.397, 3.036, 12.483], [-6.496, 6.93, 12.396], [1.565, 6.692, 12.971], [-4.744, 9.13, 13.308], [-4.183, 11.598, 14.824], [-4.531, 5.148, 15.343], [-7.499, 9.134, 15.065], [0.893, 4.23, 15.121], [-3.196, 14.314, 15.412], [-1.558, 10.144, 15.638], [-0.995, 6.51, 15.527], [-1.891, 3.457, 15.511], [-3.849, 8.266, 15.817], [1.103, 8.784, 15.418], [-3.332, 6.224, 18.385], [-5.813, 10.986, 17.681], [-0.433, 7.679, 18.234], [-2.71, 12.509, 17.966], [3.019, 9.319, 17.868], [-3.043, 9.421, 18.652], [-5.618, 14.324, 17.091], [0.152, 10.951, 18.15], [-6.236, 7.707, 18.058], [-0.71, 4.528, 18.096], [-4.878, 8.847, 21.203], [0.994, 5.71, 20.349], [-1.421, 10.466, 21.303], [-4.011, 15.23, 20.649], [-2.509, 3.949, 20.865], [-4.327, 12.033, 20.671], [1.306, 8.816, 20.567], [-1.207, 13.654, 20.82], [-7.582, 10.439, 20.522], [-1.878, 7.003, 21.403]]}}], "notes_on_the_results": {"notes": ["in cells 1 and 2 the two interfaces together are rich in the semiconductor's anions, as the search could choose among a face's endings and add atoms; a real contact with fewer to draw on could have another barrier", "at electron barriers under 0.23 eV the Fermi level is inside r²SCAN's own conduction band, whose electrons may hold the barrier up", "in all of its cells the two crystals have mixed, so the interface isn't abrupt: the barrier there is that of the mixed layer found, and not of the contact's own crystal and face, and the interface energy includes the heat of that reaction, as far as this thin cell and short search let it go", "the search could add or remove atoms at the chemical potentials given, as if from a reservoir, and the interface energy includes what that gained; had the two crystals been their only source, with pure elements left over, the same cells would give −0.46 J/m², or less if those elements reacted in turn", "the calculated gap is 0.2 to 0.4 eV narrower than the measured one"]}, "run_times": ["structure search with the learned potential PET-MAD, 6 runs (101 to 157 atoms): 524 to 919 s each on 16 vCPUs (AMD EPYC).", "r²SCAN relaxation in our DFT code, 2 runs (108 to 157 atoms): 79 to 921 s each on 16 vCPUs (AMD EPYC).", "r²SCAN single point in our DFT code (108 atoms): 937 s on 16 vCPUs (AMD EPYC).", "r²SCAN single point in our DFT code (157 atoms): 303 s on 60 vCPUs (Intel Xeon)."]}